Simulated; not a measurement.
{"formula": "Ti4CuGa3", "space_group": "P4/mmm", "property": "Bader charges", "method": {"name": "r²SCAN, with Bader's analysis of the density", "program": "our DFT code", "known_error": "In our tests on over 100 crystals, our DFT code's and VASP's mean charges of an element differed by 0.01 e in the median, and by about 0.3 e at most, in perchlorates, where our DFT code's match a calculation with all the electrons."}, "notes": ["Sites are numbered by element in the order of the structure's list, and are given only where an element's atoms differ by 0.05 e or more.", "A Bader charge is not an oxidation state: in a salt it's usually smaller, and in an alloy it also counts how the atoms share the space.", "Our own script averages the atoms' charges, and gives any maximum of the density on a bond between two like atoms of a non-metal or metalloid to those atoms.", "Electrons between the atoms, as in an electride, count as an atom's unless the density has a maximum there.", "The remaining notes are on the crystal's structure and ground state.", "r²SCAN can give a metal moments that are too large, or that the real one lacks, and can choose the wrong order."], "caution": "The crystal's structure or ground state is in some doubt; see the notes after the results.", "structure": {"cell": {"a": 2.792, "c": 15.546}, "sites": [["Ti", "2g", 0, 0, 0.1179], ["Ti", "2g", 0, 0, 0.3719], ["Cu", "1c", 0.5, 0.5, 0], ["Ga", "1d", 0.5, 0.5, 0.5], ["Ga", "2h", 0.5, 0.5, 0.2454]], "relaxed_in": "r²SCAN", "starting_structure": "a calculated one from the Alexandria database"}, "values": {"mean_charges_e": {"Ti": 1.01, "Cu": -1.13, "Ga": -0.97}, "charges_of_unlike_sites_e": {"Ti1": 1.07, "Ti2": 0.95}, "mean_basin_volumes_Å3": {"Ti": 11.7, "Cu": 17.3, "Ga": 19.0}}, "ground_state": {"method": "r²SCAN", "program": "our DFT code", "energy_above_hull_meV_per_atom": 39, "magnetic_order": "antiferromagnetic"}, "notes_on_the_results": {"notes": ["The remaining notes are on the crystal's structure and ground state.", "In its magnetic order, a distortion strains the crystal by up to 0.4% and shifts atoms by up to 0.02 Å, which is averaged out in the structure that is given."]}, "run_times": {"this_property": ["Our DFT code, r²SCAN single point with Bader charges (32 atoms, 256 k-points, spin-polarised): 3.7 min on 16 vCPUs (AMD EPYC)."]}}